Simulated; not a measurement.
{"formula": "K4PbF6", "space_group": "R-3c", "property": "elastic stiffness", "method": {"name": "r²SCAN, from the stresses under strains of about 1% with the atoms relaxed, at 0 K", "program": "dft", "known_error": "In our tests of r²SCAN on semiconductors and insulators without moments, the bulk modulus was typically 6% from the measured one (167 crystals), and the shear modulus 4%, mostly too high (57)."}, "notes": ["The constants are the independent ones, in Voigt's notation, with x along a and y in the plane of a and b.", "The first three moduli are a polycrystal's, as Hill's means of Reuss's and Voigt's bounds, and they give the sound speeds and the Debye temperature. The hydrostatic bulk modulus is a single crystal's, in the limit of zero pressure. The minimum conductivity is Cahill's estimate of what vibrations alone would carry in the same solid fully disordered, at high temperature, and isn't the crystal's.", "An elastically stable crystal can still have unstable vibrations.", "The values leave out spin–orbit coupling.", "The remaining notes are on the crystal's structure and ground state.", "Without spin–orbit coupling, the gap in r²SCAN of a halide of Tl or Pb is typically about 10% too narrow.", "With spin–orbit coupling a gap in r²SCAN is usually too narrow, so it needn't be nearer the real one than the gap without."], "caution": "Some of these results are doubtful; see the notes after them.", "values": {"bulk_modulus_GPa": 25.9, "shear_modulus_GPa": 7.7, "young_modulus_GPa": 20.9, "poisson_ratio": 0.37, "elastically_stable": true, "elastic_constants_GPa": {"C11": 30.6, "C12": 23.1, "C13": 17.9, "C33": 59.4, "C44": 13.8, "C14": 3.8}, "density_g_per_cm3": 3.74, "hydrostatic_bulk_modulus_GPa": 25.3, "bulk_modulus_bounds_GPa": [25.3, 26.5], "shear_modulus_bounds_GPa": [5.0, 10.4], "universal_anisotropy_index": 5.5, "bulk_over_shear_modulus": 3.37, "young_moduli_along_x_y_z_GPa": [9.6, 9.6, 47.5], "linear_compressibilities_along_x_y_z_per_TPa": [16.3, 16.3, 7.02], "longitudinal_sound_speed_km_per_s": 3.11, "transverse_sound_speed_km_per_s": 1.43, "mean_sound_speed_km_per_s": 1.61, "debye_temperature_K": 179, "minimum_lattice_thermal_conductivity_W_per_m_K": 0.46}, "structure": {"cell": {"a": 10.589, "c": 13.118}, "sites": [["K", "6a", 0, 0, 0.25], ["K", "18e", 0.3578, 0, 0.25], ["Pb", "6b", 0, 0, 0], ["F", "36f", 0.0301, 0.1955, 0.3897]], "relaxed_in": "r²SCAN", "starting_structure": "a calculated one from the Materials Cloud three-dimensional crystals database, as copied in the data set Massive Atomic Diversity"}, "ground_state": {"method": "r²SCAN", "program": "dft", "energy_above_hull_meV_per_atom": 57, "magnetic_order": "none"}, "notes_on_the_results": {"notes": ["The crystal is so anisotropic that its polycrystal's shear modulus, and what follows from that, is only a rough guide."]}, "run_times": {"this_property": ["r²SCAN relaxation in a fixed cell for the elastic constants, 5 runs (22 atoms, 54 k-points): from 9 s (2 steps) to 21 s (4 steps) on 16 vCPUs (AMD EPYC), summing to 86 s."]}}